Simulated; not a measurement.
{"formula": "Ca2Ce3PuN6", "space_group": "C2/m", "property": "electric field gradients and quadrupole couplings", "method": {"name": "r²SCAN", "program": "dft", "known_error": "In our tests on 74 crystals, none a known magnet or with a U, 83 quadrupole couplings lay typically 10% from the measured ones, but small ones can be far off, and in four salts with nearly degenerate d orbitals Fe's Mössbauer splittings were mostly 1.6 to 3 times too large."}, "notes": ["The gradients are for atoms at rest. Vzz is the tensor's principal value of largest size. A coupling is the size of eQVzz/h, for the isotope's tabulated quadrupole moment Q (Stone, IAEA, INDC(NDS)-0833, 2021). A site's number counts its element's sites in the structure's order.", "Spin–orbit coupling is left out, which can move the gradients at and beside Ce and Pu. In our tests it moved some heavy elements' by next to nothing, and Bi's in Bi₂Se₃ by over half.", "The gradients are those of the magnetic state, whose order, uneven filling of the orbitals or slight distortion can give a site a gradient or an asymmetry that the structure's symmetry forbids. Where it makes a site's atoms differ, the largest is given. An NQR line leaves out the hyperfine field of that order, which would split it.", "The remaining notes are on the crystal's structure and ground state.", "r²SCAN leaves the 4f electron of trivalent Ce at the Fermi level, which can make an insulator a metal. A partly filled 4f shell has several states in r²SCAN, and a calculation can end in one that is up to 0.1 eV per atom above the lowest.", "A partly filled 5f shell has several states in r²SCAN, and a calculation can end in one that is up to 0.1 eV per atom above the lowest, with another gap and another ranking of the magnetic orders. In our tests, r²SCAN's volumes for metals with moments on plutonium ran from 6% too small to 10% too large.", "The ground state's moments on plutonium are the spins alone, without the orbital moments that spin–orbit coupling brings. The real moments on plutonium, and their order, may be quite different, and in many such metals they vanish.", "DFT can miss strong correlation in the 5f bands of plutonium, so the real states at the Fermi level may be quite different.", "r²SCAN can give a metal moments that are too large, or that the real one lacks, and can choose the wrong order."], "caution": "Some of these results are doubtful; see the notes after them.", "structure": {"cell": {"a": 6.166, "b": 10.673, "c": 6.133, "beta": 109.52}, "sites": [["Ca", "4g", 0, 0.1663, 0], ["Ce", "2c", 0, 0, 0.5], ["Ce", "4h", 0, 0.3325, 0.5], ["Pu", "2b", 0, 0.5, 0], ["N", "4i", 0.272, 0, 0.263], ["N", "8j", 0.245, 0.3426, 0.2625]], "relaxed_in": "r²SCAN", "starting_structure": "a calculated one from the Alexandria database"}, "values": {"sites": {"Ca": {"Vzz_1e21_V_per_m2": -0.26, "asymmetry": 0.04, "isotope": "43Ca", "quadrupole_coupling_size_MHz": 0.252, "highest_NQR_line_MHz": 0.054}, "Ce1": {"Vzz_1e21_V_per_m2": null}, "Ce2": {"Vzz_1e21_V_per_m2": null}, "Pu": {"Vzz_1e21_V_per_m2": null}, "N1": {"Vzz_1e21_V_per_m2": 0.45, "asymmetry": 0.4, "Vzz_axis": "at 49° to its shortest bond (to Ce)", "isotope": "14N", "quadrupole_coupling_size_MHz": 0.223, "highest_NQR_line_MHz": 0.189}, "N2": {"Vzz_1e21_V_per_m2": 0.54, "asymmetry": 0.1, "Vzz_axis": "at 47° to its shortest bond (to Ce)", "isotope": "14N", "quadrupole_coupling_size_MHz": 0.266, "highest_NQR_line_MHz": 0.206}}}, "ground_state": {"method": "r²SCAN", "program": "dft", "energy_above_hull_meV_per_atom": 14, "magnetic_order": "ferromagnetic"}, "notes_on_the_results": {"notes": ["In 10²¹ V/m², Vzz comes out as +11.8 (asymmetry 0.46) at Ce1, +6.96 (asymmetry 0.55) at Ce2 and −12.3 (asymmetry 0.07) at Pu. That isn't given as a value, since the f shell may be partly filled, and this calculation can't be relied on for which of its orbitals are filled.", "By Löwdin's projections, N1's p orbital along the axis of Vzz holds 1.36 electrons, and the two across it 1.37 each on average; N2's p orbital along the axis of Vzz holds 1.36 electrons, and the two across it 1.38 each on average. These counts move charge from anions to cations, so they compare only between sites with like neighbours, and to about 0.03 electron. In our tests an imbalance of under 0.2 electron followed the gradient poorly.", "At Ca, a coarser mesh of k-points may change the gradient by up to a quarter, or by 0.04 × 10²¹ V/m² where it is small."]}, "run_times": {"this_property": ["r²SCAN single point with electric field gradients, 2 runs (12 atoms, spin-polarised): 2.0 min (8×8×8 k-mesh) and 5.0 min (972 k-points) on 16 vCPUs (Intel Xeon).", "r²SCAN single point (12 atoms, 8×8×8 k-mesh, spin-polarised): 1.8 min on 16 vCPUs (Intel Xeon).", "Together these used 2.3 vCPU-hours."]}}